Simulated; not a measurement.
{"formula": "SrGd2O4", "space_group": "Fd-3m", "property": "Bader charges", "method": {"name": "r²SCAN, with Bader's analysis of the density", "program": "our DFT code", "known_error": "In our tests on over 100 crystals, our DFT code's and VASP's mean charges of an element differed by 0.01 e in the median, and by about 0.3 e at most, in perchlorates, where our DFT code's match a calculation with all the electrons."}, "notes": ["A Bader charge is not an oxidation state: in a salt it's usually smaller, and in an alloy it also counts how the atoms share the space.", "Our own script averages the atoms' charges, and gives any maximum of the density on a bond between two like atoms of a non-metal or metalloid to those atoms.", "The remaining notes are on the crystal's structure and ground state.", "The gap in r²SCAN is typically 20 to 30% too narrow, by our tests.", "r²SCAN can choose the wrong magnetic order, or give one to a crystal that really has none."], "values": {"mean_charges_e": {"Sr": 1.6, "Gd": 2.1, "O": -1.45}, "mean_basin_volumes_Å3": {"Sr": 20.4, "Gd": 15.0, "O": 17.9}}, "structure": {"origin_choice": 2, "cell": {"a": 9.913}, "sites": [["Sr", "8a", 0.125, 0.125, 0.125], ["Gd", "16d", 0.5, 0.5, 0.5], ["O", "32e", 0.2661, 0.2661, 0.2661]], "relaxed_in": "r²SCAN", "starting_structure": "a guess, made by putting other elements into a known structure and scaling its cell"}, "ground_state": {"method": "r²SCAN", "program": "our DFT code", "energy_above_hull_meV_per_atom": 26, "magnetic_order": "antiferromagnetic"}, "notes_on_the_results": {"notes": ["The remaining notes are on the crystal's structure and ground state.", "The crystal lies 26 meV per atom above another structure of this formula, a measured one (COD 1532402) in space group Pnma."]}, "run_times": {"this_property": ["Our DFT code, r²SCAN single point with Bader charges (14 atoms, 6×6×6 k-mesh, spin-polarised): 27 s on 16 vCPUs (AMD EPYC)."]}}